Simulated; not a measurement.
{"material": "amorphous SiO₂/largely crystalline HfO₂ with an oxide layer of 50% C and 50% Ta", "family": "dipole layers between amorphous silica and largely crystalline hafnia", "design": {"dopant": "Ta", "codopant": "C", "share": 50}, "added_cations_1e14_per_cm2": {"C": 3.63, "Ta": 3.63}, "method": "Learned potentials made this structure. NEP89 quenched the two films, and PET-MAD relaxed them, and then, with every mass set to 25 u, melted the middle of the stack at 5000 K, held it at 3200 K for 4.5 ps, cooled it to 1400 K in 9 ps and then to 100 K, and relaxed it. r²SCAN at 500 eV (PAW, Γ point, dipole correction) then relaxed it for up to 12 steps, towards 0.12 eV/Å. Atoms tagged 0 stayed where the potentials put them, and those tagged 2 moved as one body. The undoped stacks' and crystalline oxides' values were calculated beforehand in the DFT code, with the same PAW files. A threshold shift is the vacuum step of a blank, which is the same stack with a layer of HfO₂, less this stack's. In trials with C alone, no chain of bonds joined the silica to the hafnia in 12 of 16 cells. The shift of such a cell is that of two separate faces with the oxide between them, and not of a bonded gate stack. About half of the carbon was free CO₂.", "check_against_measurements": "This method missed its check: for six elements, differences between mean shifts were 0.32 V off, where 0.25 was allowed and predicting no change gives 0.44. That supports a large change's direction, and not its size. The other quantities are unchecked.", "limits": "There is no silicon channel, gate metal or fixed charge, and the layer was put at the interface by hand. The potentials have no explicit long-range electrostatics. PET-MAD's energies favour large dipoles more than r²SCAN's do, so it probably exaggerates differences between layers. The slab's free faces can set its gap. The melt's height is fixed by an assumed volume for each oxide, which the added thickness mostly repeats.", "note": "This is one small glass. Its step scatters from glass to glass by 0.6 to 1.2 V, depending on the layer, so only the mean of many is a prediction. A state's shares are as the DFT code divides it among the atoms, and another division would give other shares.", "zero_of_the_shifts": "The blank only adds HfO₂ to HfO₂, which should shift nothing, yet its vacuum step lies 0.26 ± 0.05 V from that of the stack with no layer, for an unknown cause. So the zero of these shifts is unsure by about that much, and those from the blank were mostly more negative than the measured ones.", "threshold_shift_of_all_cells_V": {"mean": -0.28, "standard_error": 0.088, "cells": 122, "mean_from_the_stack_with_no_layer": -0.017}, "r2SCAN": {"vacuum_step_hafnia_less_silica_eV": -1.628, "slab_gap_eV": 4.027, "highest_filled_state_shares": {"O": 0.96, "Si": 0.03, "Hf": 0.0, "C": 0.0, "Ta": 0.01}, "lowest_empty_state_shares": {"O": 0.35, "Si": 0.01, "Hf": 0.09, "C": 0.0, "Ta": 0.55}, "threshold_shift_V": 0.001, "largest_force_left_eV_per_angstrom": 0.317, "dopants": {"C": {"effective_coordination_number": 2.0, "oxygen_bond_angstrom": 1.161, "share_of_its_oxygens_on_Si": 0.0, "share_of_its_oxygens_on_Hf": 0.12}, "Ta": {"effective_coordination_number": 4.6, "oxygen_bond_angstrom": 1.91, "share_of_its_oxygens_on_Si": 0.38, "share_of_its_oxygens_on_Hf": 0.44}}, "Si_O_Si_bridges": 44, "oxygens_on_one_Si": 8, "O_O_bonds": 0}, "structure_from_the_learned_potentials": {"cell_angstrom": [10.5, 10.5, 30.0], "elements": "O O O Si O Si Si Si O O O O O O Si O Si Si O O O O O O Si O Si O O Si Si Si O Si O O O Si Si O O O O O O O O Si O O O Si O Si O O O O O O Si O Si O Si O Si O Si O Si O O O O O O O Hf O O O O O O Hf Hf Hf O Hf O Hf O O Hf O O O O O O O O O O Hf O O Hf O O O O Hf O Hf Hf O O O O Hf O Hf O O Hf O O O Hf Hf O O Hf Hf Hf Hf O Hf Hf O O Hf C C C O O O O Ta O O Ta O O O Ta C Ta O O O O O O O O O", "tags": "10100011111111100111100011000101010111110011101110101110000000100111000011211211212212221111122212121121122211221111222221211221111121222221222111111111111111111111111111", "positions_angstrom": [[6.091, 7.839, 11.442], [4.009, 0.845, 5.773], [0.162, 2.164, 12.986], [4.506, 9.771, 5.888], [3.148, 3.468, 6.24], [2.521, 4.906, 6.837], [3.79, 4.985, 9.718], [8.858, 3.014, 9.273], [7.987, 1.826, 12.053], [10.499, 5.738, 10.644], [8.333, 6.149, 17.555], [3.718, 8.278, 10.808], [2.669, 5.888, 10.376], [9.309, 6.595, 12.692], [6.758, 2.672, 11.355], [4.399, 2.02, 8.133], [7.486, 9.611, 6.079], [4.23, 2.02, 9.761], [2.805, 1.684, 12.889], [3.215, 0.9, 10.35], [7.79, 6.248, 10.402], [7.993, 0.663, 5.938], [10.472, 0.589, 6.322], [8.596, 8.468, 5.665], [5.068, 9.086, 11.157], [8.92, 4.081, 12.723], [9.773, 7.464, 6.221], [3.448, 8.718, 5.177], [9.188, 4.302, 8.35], [3.124, 0.444, 11.924], [3.411, 1.947, 6.835], [9.561, 5.254, 13.661], [0.634, 7.739, 5.331], [9.419, 2.658, 12.086], [2.069, 1.305, 7.494], [4.589, 10.192, 12.255], [1.627, 7.154, 12.196], [9.228, 6.705, 11.043], [1.46, 5.714, 11.389], [7.452, 3.352, 10.034], [2.666, 6.396, 6.129], [0.243, 10.16, 8.718], [9.464, 8.192, 10.352], [3.624, 3.454, 10.15], [1.805, 4.33, 12.127], [9.349, 5.873, 6.148], [5.712, 9.806, 9.836], [2.163, 8.356, 11.211], [1.434, 8.2, 9.784], [8.902, 1.745, 8.216], [5.569, 1.844, 10.667], [9.834, 4.478, 6.862], [5.268, 5.424, 10.244], [7.766, 5.309, 16.246], [9.887, 2.756, 10.516], [1.863, 9.152, 7.017], [10.144, 7.732, 7.798], [6.03, 9.548, 5.306], [9.42, 3.087, 6.056], [0.948, 4.583, 7.01], [9.185, 1.55, 6.616], [3.348, 5.159, 8.194], [6.237, 6.722, 10.228], [7.209, 9.273, 7.642], [2.166, 7.961, 5.902], [6.102, 3.581, 12.593], [0.015, 8.587, 9.145], [8.761, 5.592, 15.014], [1.078, 0.036, 7.378], [4.611, 9.432, 7.485], [5.838, 8.989, 8.44], [5.655, 7.423, 8.828], [5.688, 6.182, 19.258], [0.053, 6.045, 19.218], [1.572, 4.331, 24.771], [5.609, 9.245, 15.584], [8.442, 9.547, 19.059], [4.011, 0.822, 24.821], [9.571, 0.768, 19.337], [5.298, 2.61, 19.438], [1.607, 2.584, 22.814], [10.354, 2.746, 19.324], [1.571, 0.83, 24.767], [6.824, 7.825, 24.772], [8.206, 0.86, 20.913], [5.448, 4.325, 23.298], [0.2, 4.327, 23.296], [8.117, 6.074, 24.396], [0.5, 4.365, 21.246], [6.964, 2.498, 20.649], [5.662, 9.492, 19.295], [1.671, 5.999, 20.65], [2.92, 0.942, 20.798], [4.014, 4.324, 24.822], [5.448, 0.823, 23.299], [9.261, 0.826, 24.823], [0.26, 8.898, 14.369], [1.609, 9.575, 22.813], [6.042, 2.563, 15.401], [9.264, 4.326, 24.821], [0.491, 4.668, 14.159], [0.4, 7.835, 21.072], [9.58, 2.578, 23.006], [10.292, 1.043, 17.376], [8.229, 7.614, 20.605], [8.115, 9.573, 24.397], [9.585, 9.579, 23.008], [4.332, 2.573, 23.008], [7.104, 9.552, 20.66], [3.115, 6.183, 19.103], [6.858, 6.076, 22.812], [9.583, 6.076, 23.002], [2.91, 7.816, 21.023], [4.436, 4.572, 19.36], [5.709, 7.821, 21.204], [9.357, 4.513, 18.53], [8.114, 2.575, 24.398], [4.333, 9.572, 23.005], [6.86, 9.57, 22.815], [6.823, 4.328, 24.768], [1.573, 7.824, 24.765], [4.407, 0.645, 19.394], [1.609, 6.072, 22.809], [9.784, 7.968, 19.35], [0.436, 9.643, 19.261], [4.334, 6.073, 23.005], [0.197, 0.829, 23.298], [5.698, 0.763, 21.109], [3.175, 9.499, 19.128], [0.243, 4.076, 17.146], [1.848, 9.648, 20.716], [1.539, 2.62, 20.624], [9.265, 7.824, 24.818], [0.39, 0.844, 21.098], [0.2, 7.825, 23.293], [5.452, 7.823, 23.298], [2.864, 6.073, 24.394], [2.863, 2.575, 24.397], [4.013, 7.823, 24.822], [6.988, 6.024, 20.76], [2.865, 9.572, 24.396], [6.857, 2.574, 22.815], [6.82, 0.824, 24.768], [4.335, 7.836, 19.606], [3.721, 6.801, 14.183], [1.322, 8.862, 16.813], [9.607, 8.978, 14.464], [7.861, 3.837, 16.996], [3.639, 3.886, 14.301], [5.676, 4.374, 21.167], [2.976, 7.267, 14.928], [6.159, 2.541, 17.42], [4.981, 4.004, 17.484], [5.1, 1.022, 17.477], [5.461, 3.951, 14.349], [1.972, 9.784, 11.973], [4.697, 7.91, 17.24], [8.46, 9.059, 14.587], [1.72, 3.142, 13.654], [5.161, 8.605, 16.423], [1.034, 2.408, 17.228], [0.55, 8.052, 17.159], [4.505, 6.342, 13.456], [1.68, 2.397, 15.468], [7.617, 1.974, 18.698], [2.886, 4.192, 20.606], [2.37, 2.271, 18.592], [8.054, 4.364, 20.162], [6.304, 5.331, 15.434], [2.093, 9.647, 16.485]]}, "structure_after_r2SCAN": {"cell_angstrom": [10.5, 10.5, 30.0], "elements": "O O O Si O Si Si Si O O O O O O Si O Si Si O O O O O O Si O Si O O Si Si Si O Si O O O Si Si O O O O O O O O Si O O O Si O Si O O O O O O Si O Si O Si O Si O Si O Si O O O O O O O Hf O O O O O O Hf Hf Hf O Hf O Hf O O Hf O O O O O O O O O O Hf O O Hf O O O O Hf O Hf Hf O O O O Hf O Hf O O Hf O O O Hf Hf O O Hf Hf Hf Hf O Hf Hf O O Hf C C C O O O O Ta O O Ta O O O Ta C Ta O O O O O O O O O", "tags": "10100011111111100111100011000101010111110011101110101110000000100111000011211211212212221111122212121121122211221111222221211221111121222221222111111111111111111111111111", "positions_angstrom": [[5.99, 7.821, 11.466], [4.009, 0.845, 5.773], [-0.096, 2.112, 12.936], [4.506, 9.771, 5.888], [3.148, 3.468, 6.24], [2.521, 4.906, 6.837], [3.71, 4.962, 9.729], [8.775, 3.022, 9.233], [7.79, 1.84, 11.991], [10.344, 5.77, 10.552], [7.672, 6.274, 17.383], [3.637, 8.234, 10.803], [2.552, 5.84, 10.352], [9.172, 6.603, 12.66], [6.603, 2.685, 11.241], [4.399, 2.02, 8.133], [7.486, 9.611, 6.079], [4.112, 1.993, 9.734], [2.593, 1.663, 12.768], [3.087, 0.86, 10.27], [7.69, 6.249, 10.392], [7.993, 0.663, 5.938], [10.472, 0.589, 6.322], [8.596, 8.468, 5.665], [4.975, 9.07, 11.156], [8.704, 4.096, 12.651], [9.773, 7.464, 6.221], [3.448, 8.718, 5.177], [9.188, 4.302, 8.35], [2.977, 0.411, 11.847], [3.411, 1.947, 6.835], [9.337, 5.246, 13.624], [0.634, 7.739, 5.331], [9.208, 2.673, 12.038], [2.069, 1.305, 7.494], [4.445, 10.197, 12.209], [1.489, 7.109, 12.137], [9.112, 6.74, 11.014], [1.288, 5.693, 11.295], [7.319, 3.332, 9.916], [2.666, 6.396, 6.129], [0.243, 10.16, 8.718], [9.376, 8.227, 10.327], [3.519, 3.429, 10.146], [1.512, 4.272, 11.994], [9.349, 5.873, 6.148], [5.663, 9.778, 9.847], [2.075, 8.309, 11.176], [1.368, 8.146, 9.746], [8.902, 1.745, 8.216], [5.445, 1.788, 10.622], [9.834, 4.478, 6.862], [5.166, 5.433, 10.264], [7.328, 5.309, 16.086], [9.748, 2.775, 10.504], [1.863, 9.152, 7.017], [10.144, 7.732, 7.798], [6.03, 9.548, 5.306], [9.42, 3.087, 6.056], [0.948, 4.583, 7.01], [9.185, 1.55, 6.616], [3.348, 5.159, 8.194], [6.144, 6.72, 10.242], [7.209, 9.273, 7.642], [2.166, 7.961, 5.902], [5.89, 3.652, 12.397], [-0.04, 8.599, 9.138], [8.447, 5.538, 14.942], [1.078, 0.036, 7.378], [4.611, 9.432, 7.485], [5.838, 8.989, 8.44], [5.655, 7.423, 8.828], [4.846, 5.916, 18.655], [-0.599, 5.85, 18.646], [0.631, 4.041, 24.182], [4.864, 9.021, 15.077], [7.496, 9.266, 18.466], [3.07, 0.532, 24.232], [8.706, 0.397, 18.728], [4.485, 2.336, 18.891], [0.666, 2.294, 22.226], [9.614, 2.329, 18.823], [0.63, 0.541, 24.179], [5.883, 7.536, 24.183], [7.33, 0.556, 20.346], [4.508, 4.035, 22.709], [-0.741, 4.038, 22.707], [7.176, 5.784, 23.807], [-0.464, 4.092, 20.566], [6.121, 2.196, 20.112], [4.747, 9.258, 18.721], [0.852, 5.753, 20.086], [2.043, 0.596, 20.341], [3.073, 4.034, 24.233], [4.507, 0.533, 22.71], [8.32, 0.537, 24.235], [-0.95, 9.685, 13.534], [0.668, 9.286, 22.225], [5.715, 2.437, 14.995], [8.323, 4.036, 24.232], [0.263, 4.638, 14.103], [-0.509, 7.555, 20.512], [8.639, 2.289, 22.417], [9.512, 0.779, 16.806], [7.325, 7.362, 20.085], [7.174, 9.284, 23.808], [8.644, 9.289, 22.419], [3.391, 2.284, 22.419], [6.188, 9.277, 20.084], [2.293, 5.9, 18.54], [5.918, 5.787, 22.224], [8.642, 5.786, 22.413], [2.031, 7.531, 20.445], [3.602, 4.302, 18.768], [4.796, 7.536, 20.614], [8.81, 4.17, 18.367], [7.173, 2.286, 23.81], [3.392, 9.283, 22.417], [5.919, 9.28, 22.226], [5.882, 4.038, 24.18], [0.632, 7.535, 24.176], [3.461, 0.407, 18.843], [0.669, 5.783, 22.22], [8.775, 7.614, 18.691], [-0.49, 9.258, 18.61], [3.393, 5.784, 22.416], [-0.743, 0.54, 22.709], [4.797, 0.493, 20.541], [2.263, 9.238, 18.565], [-0.381, 3.804, 16.843], [0.885, 9.293, 20.12], [0.758, 2.265, 20.122], [8.324, 7.534, 24.229], [-0.503, 0.477, 20.51], [-0.74, 7.535, 22.704], [4.511, 7.533, 22.71], [1.924, 5.783, 23.805], [1.922, 2.286, 23.808], [3.072, 7.533, 24.233], [6.11, 5.746, 20.175], [1.924, 9.282, 23.807], [5.916, 2.284, 22.227], [5.88, 0.535, 24.18], [3.454, 7.578, 19.017], [3.253, 6.5, 13.926], [0.187, 8.646, 15.99], [8.39, 9.653, 13.551], [7.343, 3.869, 16.865], [3.309, 3.867, 14.106], [4.752, 4.137, 20.579], [2.424, 6.757, 14.687], [5.402, 2.236, 16.923], [4.272, 3.754, 16.917], [4.272, 0.804, 16.902], [5.134, 3.949, 14.101], [1.85, 9.732, 11.923], [3.894, 7.696, 16.712], [7.231, 9.621, 13.582], [1.467, 3.098, 13.517], [4.389, 8.394, 15.915], [0.318, 2.105, 16.819], [-0.733, 7.972, 16.252], [4.145, 6.242, 13.21], [1.316, 2.222, 15.26], [6.826, 1.659, 18.144], [2.003, 3.891, 20.013], [1.675, 1.845, 18.16], [7.214, 4.05, 19.742], [5.928, 5.323, 15.185], [1.107, 9.284, 15.72]]}, "run_times": ["melt and quench of 2 cells with the learned potential PET-MAD, 64 runs (170 atoms): 2,721 to 7,234 s each on 4 vCPUs (AMD EPYC, Intel Xeon).", "r²SCAN relaxation, 125 runs (170 atoms): 143 to 1,451 s each on 16 vCPUs (AMD EPYC, Intel Xeon).", "HSE06 single point, 4 runs (170 atoms): 526 to 774 s each on 16 vCPUs (AMD EPYC, Intel Xeon)."]}